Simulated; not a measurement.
{"series": "Knocking O, kicked with any ligands of its own, off amorphous InGaZnO₄, along the normal", "what_changes": "the face and its ending, and with them the slab", "about": "These values are gathered from the members' own records, and the series may have further members that aren't given here. A pair of members is compared in the methods that have both. The methods disagree on it if two put it in opposite orders, each by more than any stated margin, and it's otherwise too close to tell if one is within that margin. Signs are counted likewise. A percentage is null where the mean size is within the margin. Agreement between methods doesn't show that they're right.", "quantities": [{"quantity": "the least kick that takes it off, in eV", "methods_and_checks": ["Molecular dynamics in r²SCAN in VASP, on few k-points, with each threshold found to within 3%. Where surfaces are compared, each has one site, chosen for its few bonds to the host, and beside a foreign atom if any is. It needn't be the easiest site. A group's atoms all get the same velocity, and the threshold for a recoil of just one of them could be quite different. A sample was searched again in other functionals. Three thresholds in r²SCAN were checked against electron-beam damage. A threshold's largest part is the energy to free an atom, which was checked by 24 elements' cohesive energies, without zero-point or spin–orbit terms. In r²SCAN those are a mean of 0.36 eV (6%) off, and the differences between elements 0.51 eV (25%), of which 94% have the right sign. The three thresholds meet the marks that were set beforehand, and those differences miss theirs, of 20%. Neither check has a surface of this sort, so it's unchecked."], "members": [{"member": "a rearranged form of amorphous InGaZnO₄ with OH: OH from atom 102, with 1 bond to Ga", "r²SCAN": 5.27}, {"member": "bare amorphous InGaZnO₄: O from atom 81, with 2 bonds to Ga and In", "r²SCAN": 5.86}]}, {"quantity": "the frozen removal energy, in eV", "methods_and_checks": ["In VASP, on few k-points. The energy to take the kicked atoms far away with every atom frozen, theirs and the slab's, as single points on the r²SCAN structure. The slab and the free atoms are each neutral, and each the lowest that a few starting spins led to. The other methods start from r²SCAN's electronic states, and only rVV10 has long-range dispersion. Nothing relaxes, so it's more than a desorption energy. It can't be measured."], "members": [{"member": "a rearranged form of amorphous InGaZnO₄ with OH: OH from atom 102, with 1 bond to Ga", "r²SCAN": 4.59, "r²SCAN+rVV10": 4.66, "PBEsol": 4.79, "RPBE": 4.21, "HSE06": 4.61}, {"member": "bare amorphous InGaZnO₄: O from atom 81, with 2 bonds to Ga and In", "r²SCAN": 5.57, "r²SCAN+rVV10": 5.62, "PBEsol": 5.91, "RPBE": 5.13, "HSE06": 5.41}], "agreement": {"margin": 0.1, "all methods": {"on_each_member's_sign": {"agree": 2, "disagree": 0}, "on_each_pair's_order": {"agree": 1, "disagree": 0}}, "r²SCAN+rVV10 against r²SCAN": {"on_each_member's_sign": {"agree": 2, "disagree": 0}, "on_each_pair's_order": {"agree": 1, "disagree": 0}, "mean_difference": 0.06, "mean_absolute_difference_as_percent_of_the_mean_size": 1.2, "mean_absolute_difference_in_changes_between_members_as_percent_of_their_mean_size": 2.0}, "PBEsol against r²SCAN": {"on_each_member's_sign": {"agree": 2, "disagree": 0}, "on_each_pair's_order": {"agree": 1, "disagree": 0}, "mean_difference": 0.27, "mean_absolute_difference_as_percent_of_the_mean_size": 5.3, "mean_absolute_difference_in_changes_between_members_as_percent_of_their_mean_size": 14.3}, "RPBE against r²SCAN": {"on_each_member's_sign": {"agree": 2, "disagree": 0}, "on_each_pair's_order": {"agree": 1, "disagree": 0}, "mean_difference": -0.41, "mean_absolute_difference_as_percent_of_the_mean_size": 8.1, "mean_absolute_difference_in_changes_between_members_as_percent_of_their_mean_size": 6.1}, "HSE06 against r²SCAN": {"on_each_member's_sign": {"agree": 2, "disagree": 0}, "on_each_pair's_order": {"agree": 1, "disagree": 0}, "mean_difference": -0.07, "mean_absolute_difference_as_percent_of_the_mean_size": 1.8, "mean_absolute_difference_in_changes_between_members_as_percent_of_their_mean_size": 18.4}}}]}